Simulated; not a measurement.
{"formula": "YCo", "space_group": "R-3m", "property": "Bader charges", "method": {"name": "r²SCAN+rVV10, with Bader's analysis of the density", "program": "our DFT code", "known_error": "In our tests on over 100 crystals, our DFT code's and VASP's mean charges of an element differed by 0.01 e in the median, and by about 0.3 e at most, in perchlorates, where our DFT code's match a calculation with all the electrons."}, "notes": ["A Bader charge is not an oxidation state: in a salt it's usually smaller, and in an alloy it also counts how the atoms share the space.", "Our own script averages the atoms' charges, and gives any maximum of the density on a bond between two like atoms of a non-metal or metalloid to those atoms.", "Electrons between the atoms, as in an electride, count as an atom's unless the density has a maximum there.", "The remaining notes are on the crystal's structure and ground state.", "r²SCAN+rVV10 can give a metal moments that are too large, or that the real one lacks, and can choose the wrong order."], "values": {"mean_charges_e": {"Y": 1.12, "Co": -1.12}, "mean_basin_volumes_Å3": {"Y": 24.6, "Co": 20.5}}, "structure": {"cell": {"a": 3.89, "c": 20.66}, "sites": [["Y", "6c", 0, 0, 0.091], ["Co", "6c", 0, 0, 0.3309]], "relaxed_in": "r²SCAN+rVV10", "starting_structure": "a calculated one from the Open Quantum Materials Database"}, "ground_state": {"method": "r²SCAN+rVV10", "program": "our DFT code", "energy_above_hull_meV_per_atom": 0, "magnetic_order": "antiferromagnetic"}, "run_times": {"this_property": ["Our DFT code, r²SCAN+rVV10 single point with Bader charges (8 atoms, 675 k-points, spin-polarised): 24 s on 16 vCPUs (AMD EPYC)."]}}